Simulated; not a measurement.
{"material": "amorphous Al₀.₅Si₀.₅O₀.₃₉N₀.₉₁ on GaN", "family": "amorphous insulators on GaN and silicon carbide", "design": {"channel": "GaN", "host": "Si", "guest": "Al", "share": 0.5, "nitrogen": 0.7}, "what": "one cell of amorphous Al₀.₅Si₀.₅O₀.₃₉N₀.₉₁", "formula": "Al29N53O22Si29", "method": "Quenched from the melt with the learned potential PET-MAD, which also gave the vibrations, and relaxed with its cell in r²SCAN (our DFT code). The gap with vibrations is from one snapshot, so its difference from the gap at rest is noisy. A gap is at Γ. It passes over one filled level for every 20 anions, and up to as many empty ones that are spread over fewer than ten atoms. The optical permittivity is from r²SCAN in VASP.", "check_against_measurements": {"summary": "Barriers for holes were compared with 18 photoemission values from three groups, mostly of simple oxides on GaN. A change of insulator within one group's values was 0.63 eV off, against 1.03 eV for predicting no change, but among the metal oxides alone it was hardly better than predicting no change. Barriers for electrons failed the same check (1.6 eV off, no better than no change), and oxynitrides, the interface's own dipole and the other properties are unchecked.", "properties": {"barrier for holes": {"bar": "missed, with an error in a change of 0.63 eV, where 0.5 was allowed and predicting no change gives 1.03", "least_change_taken_as_resolved": "0.65 eV"}}, "failed": {"barrier for electrons": "an error in a change of 1.63 eV, against a bar of 0.50 and 1.60 for predicting no change"}}, "known_limit": "Against 12 measured cases on GaN and SiC, ten of this method's conduction edges were within about 0.8 eV, as often high as low. MgO's was about 3 eV too low, and that of an oxide of Al and Ti 1.5 eV too high. So a change in the barrier for electrons between insulators was no better than predicting none.", "caveats": ["By our own rule, a cell is partly crystallised if its cations' strongest Bragg peak is over half a perfect crystal's. Glassy ones have 0.15 to 0.4 of it, and some lie between.", "The hybrid's gaps of these glasses can miss those of real films by about 2 eV either way. Silica's is 9.9 eV against a measured 8.9 (Afanas'ev and Stesmans, 2000), and MgO's barriers on GaN are 2.3 eV for holes and 0.1 for electrons, against a measured 1.2 and 2.8 (Supardan and colleagues, 2019)."], "quench_ps": 13.8, "partly_crystallised": false, "density_g_cm3": 2.705, "optical_permittivity_zz": 3.41, "gap_ev": {"r2scan": 3.19, "hse06": 4.04, "dielectric_dependent_pbe0": 5.142, "dielectric_dependent_pbe0_with_vibrations": 4.823}, "cations": {"Al": {"anions_around": 4.0, "median_bond_angstrom": 1.842}, "Si": {"anions_around": 3.966, "median_bond_angstrom": 1.716}}, "largest_force_left_ev_angstrom": 0.024, "structure_from_learned_potential": {"lattice_angstrom": [[11.842, 0.0, 0.0], [0.0, 11.842, 0.0], [0.0, 0.0, 11.842]], "sites_fractional": [["O", 0.0013, 0.1465, 0.6024], ["N", 0.2796, 0.8094, 0.9534], ["N", 0.8652, 0.8838, 0.2063], ["Al", 0.9198, 0.2993, 0.3915], ["Al", 0.0324, 0.7275, 0.4357], ["Si", 0.3454, 0.8993, 0.0383], ["N", 0.429, 0.1579, 0.1428], ["N", 0.389, 0.8441, 0.1606], ["Al", 0.6763, 0.0828, 0.073], ["N", 0.6227, 0.0195, 0.2105], ["Al", 0.4969, 0.0502, 0.5082], ["Si", 0.1051, 0.4721, 0.4466], ["N", 0.0415, 0.5901, 0.3674], ["Al", 0.4886, 0.3053, 0.1682], ["Si", 0.9012, 0.8931, 0.5571], ["N", 0.1786, 0.0336, 0.4975], ["Si", 0.6891, 0.241, 0.5562], ["Si", 0.8058, 0.6546, 0.5513], ["O", 0.7918, 0.611, 0.2501], ["Al", 0.3989, 0.9291, 0.2899], ["Al", 0.4776, 0.8928, 0.6997], ["Al", 0.6711, 0.5516, 0.3324], ["N", 0.7199, 0.3394, 0.8861], ["Si", 0.0954, 0.1701, 0.2575], ["N", 0.8949, 0.3531, 0.7196], ["N", 0.8238, 0.5663, 0.6759], ["Al", 0.6867, 0.6432, 0.7287], ["O", 0.5998, 0.1551, 0.5038], ["N", 0.027, 0.1882, 0.3822], ["N", 0.534, 0.9093, 0.5546], ["N", 0.4333, 0.0634, 0.3603], ["N", 0.0778, 0.0311, 0.2223], ["N", 0.0459, 0.2516, 0.1562], ["O", 0.3632, 0.0968, 0.5773], ["N", 0.3844, 0.6309, 0.3165], ["Si", 0.3041, 0.3712, 0.564], ["N", 0.1908, 0.7346, 0.7616], ["Al", 0.9753, 0.3822, 0.1599], ["Si", 0.7781, 0.6416, 0.1133], ["Si", 0.1264, 0.5619, 0.2368], ["O", 0.5596, 0.5705, 0.7668], ["O", 0.6899, 0.852, 0.3916], ["Al", 0.1759, 0.7343, 0.042], ["Si", 0.5584, 0.0296, 0.9013], ["N", 0.2806, 0.5198, 0.793], ["O", 0.8888, 0.3966, 0.2827], ["N", 0.2457, 0.0136, 0.0484], ["N", 0.3149, 0.9179, 0.7035], ["N", 0.6833, 0.7205, 0.5912], ["Al", 0.175, 0.0965, 0.8979], ["N", 0.3106, 0.2903, 0.4497], ["Si", 0.106, 0.998, 0.0871], ["O", 0.5482, 0.497, 0.4129], ["N", 0.9088, 0.5048, 0.9086], ["Al", 0.5276, 0.6751, 0.8748], ["Si", 0.3059, 0.8081, 0.8073], ["O", 0.7651, 0.9341, 0.5955], ["O", 0.1383, 0.7791, 0.5291], ["Si", 0.9915, 0.5809, 0.0076], ["N", 0.9005, 0.7536, 0.5112], ["N", 0.5514, 0.3716, 0.0461], ["Al", 0.8855, 0.0291, 0.9401], ["O", 0.644, 0.9506, 0.982], ["N", 0.1078, 0.6344, 0.9502], ["Al", 0.3343, 0.288, 0.8189], ["N", 0.8587, 0.084, 0.7962], ["N", 0.9053, 0.6872, 0.0632], ["O", 0.2323, 0.2026, 0.2826], ["Al", 0.1843, 0.8835, 0.429], ["Al", 0.7186, 0.9071, 0.2568], ["O", 0.6763, 0.7286, 0.8577], ["N", 0.9877, 0.9068, 0.6708], ["Al", 0.7152, 0.8218, 0.9669], ["Si", 0.1654, 0.6085, 0.8227], ["N", 0.1546, 0.0706, 0.7492], ["Si", 0.2761, 0.3396, 0.3173], ["N", 0.7289, 0.5254, 0.0447], ["Si", 0.3528, 0.1189, 0.0327], ["O", 0.0703, 0.8321, 0.339], ["Si", 0.2523, 0.0331, 0.6461], ["O", 0.8593, 0.8799, 0.9682], ["Al", 0.9572, 0.2886, 0.5974], ["Al", 0.3002, 0.137, 0.4317], ["Al", 0.9417, 0.1926, 0.0632], ["N", 0.1686, 0.4378, 0.3159], ["O", 0.4305, 0.9982, 0.9684], ["N", 0.3053, 0.8402, 0.3597], ["N", 0.5766, 0.53, 0.2134], ["Si", 0.6566, 0.8484, 0.526], ["N", 0.038, 0.0738, 0.9784], ["N", 0.7841, 0.5469, 0.4507], ["N", 0.2, 0.6769, 0.186], ["N", 0.3881, 0.3937, 0.2475], ["Al", 0.4387, 0.4769, 0.7583], ["Si", 0.4507, 0.5186, 0.2832], ["N", 0.8222, 0.1052, 0.0546], ["Al", 0.7992, 0.2469, 0.7897], ["Si", 0.1879, 0.455, 0.6971], ["O", 0.0621, 0.8591, 0.0717], ["N", 0.653, 0.3794, 0.5848], ["Si", 0.0367, 0.0851, 0.4803], ["Si", 0.5401, 0.4375, 0.5344], ["N", 0.2902, 0.1948, 0.9302], ["Si", 0.9212, 0.8277, 0.0874], ["N", 0.0686, 0.523, 0.7442], ["N", 0.9884, 0.4024, 0.495], ["N", 0.4236, 0.4425, 0.6032], ["O", 0.8806, 0.3394, 0.0497], ["O", 0.7112, 0.1834, 0.6821], ["N", 0.5898, 0.1571, 0.9543], ["N", 0.0325, 0.5175, 0.1341], ["N", 0.2466, 0.3195, 0.6912], ["N", 0.2023, 0.478, 0.5515], ["Al", 0.723, 0.0344, 0.7127], ["Al", 0.0007, 0.051, 0.7234], ["Al", 0.1122, 0.8177, 0.6679], ["N", 0.8196, 0.2722, 0.5041], ["Si", 0.5232, 0.1168, 0.2523], ["Si", 0.5786, 0.3018, 0.9219], ["N", 0.4761, 0.3401, 0.8254], ["Si", 0.3167, 0.7359, 0.2583], ["O", 0.5795, 0.2401, 0.2694], ["O", 0.513, 0.6008, 0.9983], ["N", 0.5822, 0.9923, 0.7681], ["N", 0.4456, 0.7763, 0.7994], ["O", 0.6978, 0.7539, 0.0995], ["Al", 0.975, 0.9388, 0.2998], ["Al", 0.8018, 0.4327, 0.5665], ["N", 0.942, 0.9816, 0.4492], ["Al", 0.8949, 0.5374, 0.3393], ["Si", 0.8004, 0.4244, 0.9686], ["Si", 0.5846, 0.5079, 0.071], ["Si", 0.929, 0.4899, 0.7642]]}, "structure_after_r2scan": {"lattice_angstrom": [[11.677, 0.019, -0.11], [0.019, 11.937, 0.115], [-0.11, 0.115, 11.854]], "sites_fractional": [["O", 0.9987, 0.1439, 0.6002], ["N", 0.278, 0.8129, 0.9558], ["N", 0.863, 0.8803, 0.2063], ["Al", 0.9183, 0.3006, 0.3927], ["Al", 0.0359, 0.7272, 0.4392], ["Si", 0.3462, 0.9005, 0.0406], ["N", 0.4287, 0.1599, 0.1442], ["N", 0.3919, 0.8449, 0.1637], ["Al", 0.6751, 0.0827, 0.073], ["N", 0.6224, 0.0219, 0.2118], ["Al", 0.4974, 0.051, 0.5105], ["Si", 0.1039, 0.4727, 0.4472], ["N", 0.0418, 0.5919, 0.3682], ["Al", 0.4869, 0.3061, 0.1683], ["Si", 0.904, 0.8905, 0.558], ["N", 0.1778, 0.0341, 0.4978], ["Si", 0.6884, 0.2424, 0.557], ["Si", 0.806, 0.6534, 0.5489], ["O", 0.79, 0.6108, 0.245], ["Al", 0.4036, 0.9294, 0.2919], ["Al", 0.4733, 0.893, 0.6991], ["Al", 0.6698, 0.551, 0.3284], ["N", 0.7201, 0.3387, 0.8848], ["Si", 0.0939, 0.1695, 0.2585], ["N", 0.8992, 0.3499, 0.7224], ["N", 0.8247, 0.5627, 0.6736], ["Al", 0.6891, 0.6415, 0.7269], ["O", 0.5989, 0.1565, 0.5039], ["N", 0.0225, 0.1871, 0.3804], ["N", 0.5321, 0.9092, 0.5566], ["N", 0.4329, 0.0637, 0.362], ["N", 0.0771, 0.0318, 0.2236], ["N", 0.0487, 0.2528, 0.1552], ["O", 0.3639, 0.096, 0.5815], ["N", 0.389, 0.6313, 0.3168], ["Si", 0.3037, 0.3723, 0.5646], ["N", 0.1929, 0.7292, 0.7643], ["Al", 0.9759, 0.3823, 0.1617], ["Si", 0.7755, 0.6406, 0.1073], ["Si", 0.1264, 0.5635, 0.2384], ["O", 0.5601, 0.5723, 0.7653], ["O", 0.6879, 0.854, 0.3942], ["Al", 0.1751, 0.7347, 0.0425], ["Si", 0.5566, 0.0314, 0.8998], ["N", 0.2842, 0.5171, 0.7943], ["O", 0.8887, 0.3984, 0.2828], ["N", 0.2467, 0.0135, 0.0524], ["N", 0.3001, 0.9103, 0.6976], ["N", 0.6824, 0.7179, 0.5891], ["Al", 0.1737, 0.1001, 0.8985], ["N", 0.3133, 0.2916, 0.4521], ["Si", 0.1058, 0.9994, 0.0893], ["O", 0.5474, 0.4913, 0.4076], ["N", 0.9087, 0.5047, 0.9079], ["Al", 0.5301, 0.6744, 0.872], ["Si", 0.3044, 0.8055, 0.8122], ["O", 0.766, 0.9306, 0.5985], ["O", 0.1447, 0.7787, 0.5303], ["Si", 0.9915, 0.581, 0.007], ["N", 0.9026, 0.7526, 0.5131], ["N", 0.551, 0.369, 0.0453], ["Al", 0.8843, 0.0312, 0.9417], ["O", 0.6446, 0.9518, 0.9807], ["N", 0.1111, 0.6314, 0.9519], ["Al", 0.3324, 0.2894, 0.8202], ["N", 0.8591, 0.0812, 0.7954], ["N", 0.9049, 0.6878, 0.0598], ["O", 0.2318, 0.2028, 0.2889], ["Al", 0.1882, 0.8831, 0.43], ["Al", 0.7195, 0.9107, 0.2619], ["O", 0.6799, 0.7288, 0.8524], ["N", 0.9973, 0.9076, 0.6676], ["Al", 0.7143, 0.8231, 0.9611], ["Si", 0.1674, 0.6043, 0.8251], ["N", 0.1568, 0.0767, 0.7499], ["Si", 0.2756, 0.3402, 0.3191], ["N", 0.7279, 0.5238, 0.0414], ["Si", 0.3528, 0.1195, 0.0342], ["O", 0.0715, 0.8319, 0.3408], ["Si", 0.2488, 0.0351, 0.6455], ["O", 0.859, 0.8823, 0.9681], ["Al", 0.9587, 0.2868, 0.5995], ["Al", 0.2997, 0.1388, 0.4319], ["Al", 0.942, 0.1946, 0.063], ["N", 0.1669, 0.438, 0.3181], ["O", 0.4294, 1.0, 0.9691], ["N", 0.3094, 0.8393, 0.3609], ["N", 0.5746, 0.5281, 0.2087], ["Si", 0.6551, 0.8473, 0.528], ["N", 0.0379, 0.0769, 0.9799], ["N", 0.7845, 0.5483, 0.4477], ["N", 0.1997, 0.6787, 0.1877], ["N", 0.3846, 0.394, 0.2446], ["Al", 0.4414, 0.4762, 0.7575], ["Si", 0.4492, 0.5174, 0.2799], ["N", 0.8225, 0.1064, 0.0551], ["Al", 0.7996, 0.2458, 0.7906], ["Si", 0.1893, 0.4564, 0.6969], ["O", 0.0614, 0.8613, 0.0743], ["N", 0.6539, 0.3796, 0.5842], ["Si", 0.0322, 0.0836, 0.4792], ["Si", 0.539, 0.4369, 0.532], ["N", 0.2888, 0.1971, 0.932], ["Si", 0.9196, 0.8267, 0.0881], ["N", 0.07, 0.5203, 0.7465], ["N", 0.9886, 0.4007, 0.4959], ["N", 0.4242, 0.444, 0.603], ["O", 0.8802, 0.3396, 0.0507], ["O", 0.7091, 0.1837, 0.6835], ["N", 0.5879, 0.1568, 0.953], ["N", 0.0311, 0.5184, 0.1359], ["N", 0.2447, 0.3209, 0.6904], ["N", 0.2026, 0.4807, 0.5516], ["Al", 0.7212, 0.0341, 0.712], ["Al", 0.0012, 0.0487, 0.7232], ["Al", 0.1315, 0.8258, 0.6672], ["N", 0.8192, 0.2729, 0.5051], ["Si", 0.5235, 0.1189, 0.2548], ["Si", 0.5788, 0.3007, 0.9219], ["N", 0.4761, 0.3392, 0.8236], ["Si", 0.3196, 0.7374, 0.2594], ["O", 0.5794, 0.2412, 0.2723], ["O", 0.5083, 0.5956, 0.9919], ["N", 0.5768, 0.9954, 0.7666], ["N", 0.4462, 0.7812, 0.8037], ["O", 0.6932, 0.7502, 0.0896], ["Al", 0.9745, 0.937, 0.2997], ["Al", 0.8037, 0.4322, 0.5635], ["N", 0.9381, 0.98, 0.4468], ["Al", 0.8947, 0.5389, 0.3353], ["Si", 0.7998, 0.424, 0.9674], ["Si", 0.5823, 0.5048, 0.0676], ["Si", 0.9294, 0.4867, 0.7646]]}, "run_times": ["r²SCAN and HSE06 on the channel's crystal in our DFT code (4 atoms): 11 s on 16 vCPUs (Intel Xeon).", "melt, quench and vibrations of the glass with PET-MAD, 6 runs (133 atoms): 2,702 to 4,675 s each on 4 vCPUs (AMD EPYC).", "r²SCAN relaxation of the glass in our DFT code, 6 runs (133 atoms): 99 to 335 s each on 16 vCPUs (AMD EPYC, Intel Xeon).", "levels of the glass in our DFT code, once with HSE06 and twice with dielectric-dependent PBE0, 6 runs (133 atoms): 157 to 650 s each on 16 vCPUs (AMD EPYC, Intel Xeon).", "melt and quench of the insulator on the channel with PET-MAD, 10 runs (317 atoms): 841 to 2,036 s each on 16 vCPUs (AMD EPYC).", "r²SCAN relaxation of the stack in our DFT code, 10 runs (407 atoms): 365 to 685 s each on 16 vCPUs (AMD EPYC, Intel Xeon)."]}